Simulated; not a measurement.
{"formula": "NiPt2Te6", "space_group": "C2/m", "property": "plasma frequency and Fermi velocity", "method": {"name": "r²SCAN+rVV10", "program": "The DFT code and BoltzTraP2 26.3.1", "known_error": "In our tests on 28 metals, its plasma frequencies missed the measured ones by 13% in the median and were mostly too high, most of all in the magnets Fe and FeSn, at 1.7 and 2.6 times the measured."}, "notes": ["BoltzTraP2 interpolated the bands from 713 irreducible k-points. The sums over the Fermi surface are at 300 K, without spin–orbit coupling. The plasma frequency is Drude's, unscreened. All electrons are taken to have one mean free path λ, which isn't calculated. Correlations that make electrons heavier are left out."], "values": {"plasma_frequency_eV": 2.85, "rms_fermi_velocity_1e5_m_per_s": 5.14, "resistivity_times_mean_free_path_1e-16_ohm_m2": 32.6, "lowest_plasma_frequency_eV": 2.54, "highest_plasma_frequency_eV": 3.11, "resistivity_times_mean_free_path_along_best_axis_1e-16_ohm_m2": 28.9, "resistivity_times_mean_free_path_along_worst_axis_1e-16_ohm_m2": 39.5}, "structure": {"cell": {"a": 11.97, "b": 3.912, "c": 10.789, "beta": 112.31}, "sites": [["Ni", "2a", 0, 0, 0], ["Pt", "4i", 0.3364, 0, 0.6692], ["Te", "4i", 0.0001, 0, 0.7604], ["Te", "4i", 0.3285, 0, 0.4168], ["Te", "4i", 0.3484, 0, 0.9218]], "relaxed_in": "r²SCAN+rVV10", "starting_structure": "a calculated one from the Alexandria database"}, "ground_state": {"method": "r²SCAN+rVV10", "program": "dft", "energy_above_hull_meV_per_atom": 35, "magnetic_order": "none"}, "notes_on_the_results": {"notes": ["The plasma frequency is 3.11 eV along b, 2.87 at 9° from [10−1] and 2.54 at 15° from [101], with a root mean square of 2.85. On their own k-mesh, these sums have 0.31 states per eV and atom at the Fermi level.", "The resistivity times λ is 28.9 × 10⁻¹⁶ Ω m² along b, 31.1 at 12° from [10−1] and 39.5 at 18° from [101], with a harmonic mean of 32.6.", "The remaining notes are on the crystal's structure and ground state.", "Spin–orbit coupling takes the ground state's density of states at the Fermi level from 0.32 to 0.39 per eV per atom."]}, "run_times": {"this_property": ["r²SCAN+rVV10 single point with band energies, 5 runs (9 atoms, 200 k-points): from 12 s (bands at 112 k-points) to 26 s (bands at 713 k-points) on 16 vCPUs (AMD EPYC), summing to 1.8 min.", "BoltzTraP2, band interpolation and Boltzmann transport, 3 runs (9 atoms, 7 bands): from 4 s (112 irreducible k-points) to 7 s (713 irreducible k-points) on 4 vCPUs (AMD EPYC), summing to 15 s.", "Together these used 29 vCPU-minutes."]}}